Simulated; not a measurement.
{"formula": "Y6Mg23Sn", "space_group": "Fm-3m", "property": "Mössbauer parameters", "of": {"nucleus": "119Sn"}, "method": {"name": "r²SCAN", "program": "dft", "known_error": "In our tests its isomer shifts missed 27 measured ones by 0.12 mm/s on average, and its splittings were typically a quarter off, and too large for tin(II)."}, "notes": ["The parameters are for atoms at rest. Velocities are for the γ ray of 23.87 keV.", "The isomer shift is against CaSnO₃ or SnO₂, from the density at the nucleus by a straight line that is fitted to the measured shifts of 27 sites. How well it ranks similar crystals hasn't been tested.", "The values leave out spin–orbit coupling."], "structure": {"cell": {"a": 14.36}, "sites": [["Y", "24e", 0.2887, 0, 0], ["Mg", "4a", 0, 0, 0], ["Mg", "24d", 0, 0.25, 0.25], ["Mg", "32f", 0.1221, 0.1221, 0.1221], ["Mg", "32f", 0.3327, 0.3327, 0.3327], ["Sn", "4b", 0.5, 0.5, 0.5]], "relaxed_in": "r²SCAN", "starting_structure": "a guess, made by putting other elements into another crystal's structure, and relaxing or resizing it with learned potentials"}, "values": {"sites": {"Sn": {"isomer_shift_mm_per_s": 1.97, "quadrupole_splitting_mm_per_s": 0}}}, "ground_state": {"method": "r²SCAN", "program": "dft", "energy_above_hull_meV_per_atom": 0, "magnetic_order": "none"}, "notes_on_the_results": {"notes": ["By Löwdin's projections, Sn's valence shell holds 1.44 s and 3.52 p electrons. These counts move charge from anions to cations, so they compare only between sites with like neighbours, and to about 0.03 electron. In a few test crystals an s electron was worth about +3.6 mm/s of shift, and a p electron −0.4."]}, "run_times": {"this_property": ["r²SCAN single point with electric field gradients (30 atoms, 5×5×5 k-mesh): 10 s on 16 vCPUs (AMD EPYC).", "r²SCAN single point with electric field gradients (30 atoms, 4×4×4 k-mesh): 14 s on 4 vCPUs (Intel Xeon).", "r²SCAN single point (30 atoms, 5×5×5 k-mesh): 14 s on 16 vCPUs (AMD EPYC).", "Together these used 7.3 vCPU-minutes."]}}